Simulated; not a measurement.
{"formula": "RbTl2In3Br6", "space_group": "C2/m", "property": "electric field gradients and quadrupole couplings", "method": {"name": "r²SCAN+rVV10", "program": "dft", "known_error": "In our tests on 74 crystals, 83 quadrupole couplings of various elements lay typically 10% from the measured ones, and within 25% four times in five, though small ones can be far off."}, "notes": ["The gradients are for atoms at rest. Vzz is the tensor's principal value of largest size. A coupling is the size of eQVzz/h, for the isotope's tabulated quadrupole moment Q (Stone, IAEA, INDC(NDS)-0833, 2021). A site's number counts its element's sites in the structure's order.", "Spin–orbit coupling is left out, which can move the gradients at and beside Tl and In. In our tests it moved some heavy elements' by next to nothing, and Bi's in Bi₂Se₃ by over half.", "We haven't compared a gradient at Tl with measurement, so the known error doesn't cover it.", "The remaining notes are on the crystal's structure and ground state.", "Without spin–orbit coupling, the gap in r²SCAN+rVV10 of a halide of Tl or Pb is typically about 10% too narrow.", "With spin–orbit coupling a gap in r²SCAN+rVV10 is usually too narrow, so it needn't be nearer the real one than the gap without."], "caution": "Some of these results are doubtful; see the notes after them.", "structure": {"cell": {"a": 20.295, "b": 4.695, "c": 9.345, "beta": 102.39}, "sites": [["Rb", "2a", 0, 0, 0], ["Tl", "4i", 0.3325, 0, 0.6514], ["In", "2c", 0, 0, 0.5], ["In", "4i", 0.333, 0, 0.1565], ["Br", "4i", 0.1664, 0, 0.6033], ["Br", "4i", 0.171, 0, 0.1034], ["Br", "4i", 0.5018, 0, 0.2572]], "relaxed_in": "r²SCAN+rVV10", "starting_structure": "a calculated one from the Alexandria database"}, "values": {"sites": {"Rb": {"Vzz_1e21_V_per_m2": -1.07, "asymmetry": 0.99, "isotope": "87Rb", "quadrupole_coupling_size_MHz": 3.44, "highest_NQR_line_MHz": 1.98}, "Tl": {"Vzz_1e21_V_per_m2": -1.44, "asymmetry": 0.24}, "In1": {"Vzz_1e21_V_per_m2": 0.76, "asymmetry": 0.3, "isotope": "115In", "quadrupole_coupling_size_MHz": 14.2, "highest_NQR_line_MHz": 2.35}, "In2": {"Vzz_1e21_V_per_m2": -0.36, "asymmetry": 0.19, "isotope": "115In", "quadrupole_coupling_size_MHz": 6.68, "highest_NQR_line_MHz": 1.11}, "Br1": {"Vzz_1e21_V_per_m2": -1.03, "asymmetry": 0.77, "Vzz_axis": "along its bonds to In and Tl", "isotope": "79Br", "quadrupole_coupling_size_MHz": 7.66, "highest_NQR_line_MHz": 4.19}, "Br2": {"Vzz_1e21_V_per_m2": -1.91, "asymmetry": 0.3, "Vzz_axis": "along its bonds to In and Rb", "isotope": "79Br", "quadrupole_coupling_size_MHz": 14.2, "highest_NQR_line_MHz": 7.23}, "Br3": {"Vzz_1e21_V_per_m2": 3.05, "asymmetry": 0.03, "Vzz_axis": "along its bonds to In and Tl", "isotope": "79Br", "quadrupole_coupling_size_MHz": 22.8, "highest_NQR_line_MHz": 11.4}}}, "ground_state": {"method": "r²SCAN+rVV10", "program": "dft", "energy_above_hull_meV_per_atom": 60, "magnetic_order": "none"}, "notes_on_the_results": {"notes": ["By Löwdin's projections, Br1's p orbital along the axis of Vzz holds 1.79 electrons, and the two across it 1.78 each on average; Br2's p orbital along the axis of Vzz holds 1.84 electrons, and the two across it 1.79 each on average; Br3's p orbital along the axis of Vzz holds 1.79 electrons, and the two across it 1.85 each on average. These counts move charge from anions to cations, so they compare only between sites with like neighbours, and to about 0.03 electron. In our tests an imbalance of under 0.2 electron followed the gradient poorly.", "Where the asymmetry is near 1, Vzz's sign and axis say little."]}, "run_times": {"this_property": ["r²SCAN+rVV10 single point with electric field gradients (12 atoms, 96 k-points): 7 s on 16 vCPUs (AMD EPYC).", "r²SCAN+rVV10 single point (12 atoms, 96 k-points): 15 s on 16 vCPUs (Intel Xeon).", "Together these used 5.9 vCPU-minutes."]}}